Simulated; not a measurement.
{"formula": "NbRuP", "space_group": "Pnma", "property": "dilute substitutional solute", "of": {"solute": "Zr"}, "method": {"name": "r²SCAN supercell, relaxed in a fixed cell and corrected for its strain", "program": "dft", "known_error": "In pure non-magnetic metals, plain r²SCAN missed 22 measured heats of solution by 0.13 eV on average and up to 0.5, 32 changes of volume by 0.6 Å³ and up to 3.8, with transition metals' the worst, and 18 bindings with a vacancy by 0.07 eV and up to 0.2, and all three heats at saturation were 0.3 to 0.7 eV too high; no compound was checked."}, "notes": ["One atom of Zr took the place of one of Nb or Ru or P in a supercell of 48 atoms that repeats every 9.6 Å, and the atoms were relaxed in the fixed cell. Each of three unlike sites was calculated."], "structure": {"cell": {"a": 6.344, "b": 3.718, "c": 7.166}, "sites": [["Nb", "4c", 0.0241, 0.25, 0.172], ["Ru", "4c", 0.1449, 0.25, 0.5625], ["P", "4c", 0.27, 0.25, 0.8758]], "relaxed_in": "r²SCAN", "starting_structure": "a calculated one from the Materials Project"}, "values": {"replaces": "Nb", "heat_of_solution_from_its_element_eV": -2.39, "chemical_potential_of_the_replaced_atom_for_that_heat_from_its_element_eV": -1.52, "heat_of_solution_at_saturation_eV": 0.0, "change_of_volume_Å3_per_solute_atom": 3.3}, "ground_state": {"method": "r²SCAN", "program": "dft", "energy_above_hull_meV_per_atom": 0, "magnetic_order": "none"}, "notes_on_the_results": {"notes": ["Its heat of solution on Nb is −2.39 eV, counted from ω-Zr (space group P6/mmm, lower in r²SCAN than its usual form), so dissolving it gives off heat. That is for the growth of the host that favours the solute most, with a chemical potential, counted from the element at 0 K, of −1.52 eV for Nb, in equilibrium with solid RuP from the Materials Project. The heat would be 1.30 eV on Ru and 2.71 eV on P, in the growth that favours each. So those differences needn't be site preferences. The Zr prefers the site of Nb to that of Ru by 4.01 eV where the host is grown poorest in Nb, the site of Nb to that of Ru by 2.79 eV where it is poorest in Ru, and the site of Nb to that of Ru by 2.75 eV where it is poorest in P. At saturation the heat on Nb is 0.00 eV, with chemical potentials, counted from the elements at 0 K, of −1.18 eV for Zr and −0.31 eV for Nb, in equilibrium with solid ZrRuP from the Materials Project. With little or no cost even then, it may dissolve far beyond the dilute limit, or form a compound that isn't listed.", "With the Zr on Nb, relaxing moves the nearest atoms: 5 P by 0.03 Å outwards; 6 Ru by 0.02 Å outwards on average; 2 Nb by 0.02 Å outwards. The Zr ends 0.04 Å off the site, and as nearest neighbours has 5 P at 2.70 Å, 6 Ru at 2.87 to 2.95 Å and 2 Nb at 3.16 Å. By the cell's stress and the host's bulk modulus, each atom of Zr would swell the crystal by 3.3 Å³, or 23% of a mean atom's volume. The Zr has next to no moment.", "On Ru the Zr would change the volume by +9.9 Å³, and has 4 P at 2.51 to 2.56 Å, 2 Ru at 2.73 Å and 6 Nb at 2.90 to 2.94 Å. On P it would change the volume by +13.7 Å³, and has 4 Ru at 2.49 to 2.52 Å and 5 Nb at 2.80 to 2.84 Å.", "No site between the atoms was calculated. Each cell was relaxed again after the Zr had been pushed 0.3 Å off its place, so that no symmetry could hold it. That gained no more than 0.02 eV. A lower form may still have been missed. Zero-point motion and the entropy of vibrations are left out."]}, "run_times": {"this_property": ["Choice of a supercell: 2 s on 16 vCPUs (AMD EPYC).", "r²SCAN single point, 9 runs: from 11 s (12 atoms, 864 k-points) to 1.9 min (48 atoms, 6×6×6 k-mesh) on 16 vCPUs (AMD EPYC), summing to 8.1 min.", "r²SCAN relaxation in a fixed cell, 9 runs (48 atoms, 3×3×3 k-mesh): from 28 s (4 steps) to 54 s (6 steps) on 16 vCPUs (AMD EPYC), summing to 5.9 min.", "Together these used 3.7 vCPU-hours.", "Its runs, timed or not, include those on the perfect crystal, but not any shared ones behind its elements' energies and its competing phases."]}}